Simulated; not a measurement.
{"formula": "LaMn2B2", "space_group": "I4/mmm", "property": "magnetic moments under pressure", "method": {"name": "r²SCAN, from cells of slightly less and more volume with the shape and atoms relaxed, at 0 K", "program": "dft", "known_error": "In our tests of r²SCAN on three strongly magnetic metals, the net moment's fall with pressure was within 12% of the measured one in two of them, but three times too small in YFe₂, and in 29 crystals whose d ln m/d ln V was 1 or more, another meta-GGA found no magnetic order in half, and typically differed by a factor of two in the rest."}, "notes": ["r²SCAN can give V, Cr or Mn moments that are too large, or that the real metal lacks, and may then make it far too soft. In one test, on ten metals in which a third or more of the atoms were of those elements and had at least 1 μB, three bulk moduli were 24 to 43% below the measured ones, and the rest within 18%.", "The remaining notes are on the crystal's structure and ground state.", "r²SCAN can give a metal moments that are too large, or that the real one lacks, and can choose the wrong order."], "values": {"log_moment_slope_with_log_volume": 0.73, "hydrostatic_bulk_modulus_GPa": 114}, "structure": {"cell": {"a": 3.682, "c": 10.732}, "sites": [["La", "2a", 0, 0, 0], ["Mn", "4d", 0, 0.5, 0.25], ["B", "4e", 0, 0, 0.3408]], "relaxed_in": "r²SCAN", "starting_structure": "a calculated one from the Alexandria database"}, "ground_state": {"method": "r²SCAN", "program": "dft", "energy_above_hull_meV_per_atom": 96, "magnetic_order": "ferromagnetic"}, "notes_on_the_results": {"notes": ["With 2% less and more volume (steps of 0.02 in ln V), and the shape and atoms relaxed, in the same magnetic order, the pressure changes by +2.37 and −2.18 GPa, which is a bulk modulus of 114 GPa. Each 1% of volume changes a by 0.26% and c by 0.48%.", "The integral of the spin density's size, which is 1.17 μB per atom, changes by −1.46% when squeezed and by +1.45% when stretched, so d ln m/d ln V is 0.73. The net moment changes by −0.039 and +0.036 μB per formula unit."]}, "run_times": {"this_property": ["r²SCAN relaxation in a fixed cell, 5 runs (5 atoms, 1,200 k-points, spin-polarised): from 8 s (1 step) to 22 s (3 steps) on 16 vCPUs (Intel Xeon), summing to 71 s."]}}